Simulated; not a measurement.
{"formula": "InGa2N3", "space_group": "Cmc2_1", "property": "point defect", "of": {"defect": "N on Ga's site"}, "method": {"name": "r²SCAN supercell at one k-point, searched from several starting structures in PBEsol, corrected for its size, and set against HSE06's band edges", "program": "VASP 6.6.1, with our DFT code for the band edges and the permittivity, and pydefect 0.10.1 for the correction", "known_error": "This sort of defect wasn't checked systematically, but donors' levels deeper than 0.1 eV were 0.4 eV from measured ones on average, and anion vacancies' 0.6 eV; formation energies were 0.5 eV off for Schottky and Frenkel pairs, nearly all in halides, and a like calculation of neutral oxygen vacancies was 0.8 eV off."}, "notes": ["Charges from +2 to 0 were calculated, in a supercell of 72 atoms whose images lie 9.9 Å apart. There, at one mean-value k-point, away from Γ, VASP relaxed twelve defect structures with PBEsol, and then, with r²SCAN, the best at each charge that the defect held. A relaxation stops, often at its first step in the second functional, once it is predicted to gain under 4 meV more in the first or 8 meV in the second, and that gain is counted. One that runs out of steps may have up to 50 meV left. The size correction (after Kumagai and Oba) uses a static permittivity of 10.6 to 12.0 by axis.", "Only the nearest neighbours are listed, so longer bonds may be left out.", "The remaining notes are on the crystal's structure and ground state.", "The gap in r²SCAN is typically 20 to 30% too narrow, by our tests."], "caution": "Some of these results are doubtful; see the notes after them.", "structure": {"cell": {"a": 9.919, "b": 5.72, "c": 5.335}, "sites": [["In", "4a", 0, 0.1751, 0], ["Ga", "8b", 0.1705, 0.3366, 0.4968], ["N", "4a", 0, 0.1926, 0.5935], ["N", "8b", 0.1804, 0.3467, 0.1304]], "relaxed_in": "r²SCAN", "starting_structure": "a calculated one from the Materials Project"}, "values": {"host_band_gap_eV": 2.16, "stable_charges": null, "transition_levels": [{"charges": "+2/+1", "above_valence_band_eV": 1.22, "below_conduction_band_eV": 0.94}, {"charges": "+1/0", "above_valence_band_eV": 1.95, "below_conduction_band_eV": 0.21}], "formation_energy_with_fermi_level_at_valence_band_top_eV": {"+2": 4.22, "+1": 5.44, "0": 7.38}, "formation_energy_with_fermi_level_in_mid_gap_eV": 6.38, "growth_for_these_energies": {"chemical_potentials_from_elements_at_0_K_eV": {"N": -0.2, "Ga": -1.11}, "in_equilibrium_with": ["the phases into which the crystal would decompose, in its place", "elemental In", "solid GaN from the Materials Project", "solid InN from the Materials Project"]}, "unpaired_electrons": {"+2": 0, "+1": 1, "0": 0}, "capture_of_a_carrier": {"charge_before": 1, "captures": "hole", "zero_phonon_line_eV": 1.22, "relaxation_energy_eV": 0.67, "mean_phonon_energy_meV": 47, "huang_rhys_factor": 14.2, "classical_barrier_to_nonradiative_capture_eV": 0.11, "emission_peak_if_radiative_eV": 0.55, "emission_width_at_300_K_eV": 0.49}}, "ground_state": {"method": "r²SCAN", "program": "our DFT code", "energy_above_hull_meV_per_atom": 12, "magnetic_order": "none"}, "notes_on_the_results": {"notes": ["Aligned by the mean electrostatic potential, HSE06's valence-band top lies 0.53 eV below r²SCAN's, and its conduction-band bottom 0.23 eV above r²SCAN's, whose gap is 1.40 eV with the supercell's settings. Unless it is said below, a deep level stays put while those edges move, so its depth changes by that edge's shift.", "At a charge of +2, it has 3 N at 1.35 to 1.38 Å, where Ga had 4 N at 1.95 Å (of which 1 N is now 2.83 Å away), and lies 0.7 Å off the site. At a charge of +1, with one unpaired electron and 49% of the atoms' spin on one N, it has 3 N at 1.46 Å, where Ga had 4 N at 1.95 Å (of which 1 N is now 2.53 Å away), and lies 0.4 Å off the site. At a charge of 0, it has 3 N at 1.46 to 1.53 Å, where Ga had 4 N at 1.95 Å (of which 1 N is now 2.98 Å away), and lies 0.9 Å off the site.", "By these energies the crystal can't form from N₂ at 1000 K and 1 bar (−1.03 eV for N), so, of the growths that its competing phases allow, the one that needs the least of that gas is taken, whether or not it is the best. These energies put the crystal 12 meV per atom above its competing phases of other formulas, which is within the functional's error, so it is taken as level with them, which narrows the chemical potentials' range or fixes them.", "At a charge of +1 the defect can capture a hole from the valence-band top, which frees 1.22 eV. The atoms then move, by 3.3 amu^½ Å in mass-weighted distance, and give 0.67 eV to phonons, so the emission peaks at 0.55 eV. Of that relaxation, 0.15 eV is the correction for the cell's size, mostly for the ions' polarisation beyond it. The motion and its forces are only those within the cell. By the forces that set off that motion, the phonons' mean energy is 47 meV, and so the Huang–Rhys factor is 14. That makes the band 0.42 eV wide at half its height in the cold, and 0.49 eV at 300 K. The two states' parabolas cross 0.11 eV up, which is the classical barrier to capture without light. Any error in HSE06's gap passes into these energies. Stiff modes rule the phonons' mean energy, so the Huang–Rhys factor is a lower bound. In our tests in GaN, this method's emission peaks were 0.15 to 0.9 eV too low.", "No run was made at a negative charge, since the search stops where PBEsol shows no level of the defect's own for more electrons, so such a state isn't ruled out.", "A separate search, for the crystal's doping limits, found this defect lower, with a formation energy at the valence-band top of 9.36 eV at a charge of −1. So which charges are stable isn't settled, nor is any level or energy that this undercuts.", "These numbers aren't settled, and are only for information. The charges that came out stable are +2, +1 and 0."]}, "run_times": {"this_property": ["Our DFT code, r²SCAN single point (12 atoms, 72 k-points): 5 s on 4 vCPUs (Intel Xeon 6975P-C).", "Our DFT code, HSE06 single point (12 atoms, 90 k-points): 46 s on 16 vCPUs (AMD EPYC).", "Our DFT code, r²SCAN single point with band energies (12 atoms, 150 k-points, bands at 4 k-points): 10 s on 4 vCPUs (AMD EPYC 9R45).", "Our DFT code, r²SCAN DFPT Γ-point phonons, permittivity and Born charges with their ground state (12 atoms, 144 k-points, 576-point k-mesh for the density and further k-points of its own for the field's response): 6.2 min on 4 vCPUs (AMD EPYC).", "pydefect, finite-size charge corrections, 11 runs: 2 to 4 s each on 4 vCPUs (AMD EPYC), summing to 34 s.", "Its runs, timed or not, include those on the perfect crystal, and any on an element, but not those behind its hull of competing phases."]}}